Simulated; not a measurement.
{"formula": "RaLaCuO2(BO3)", "space_group": "P4bm", "property": "band gap", "method": {"name": "HSE06, without phonons or spin–orbit coupling, but for the values that name the coupling", "program": "dft", "known_error": "In our tests on nine magnetic oxides of copper, HSE06's gap was always wider than the measured one, by 1.4 eV on average."}, "notes": ["Excitations within a partly filled d shell can absorb light far below this gap.", "That is with the moments along c, and is only an estimate, since a magnet's band edges may be other states in the two methods.", "The remaining notes are on the crystal's structure and ground state.", "Nearly all the compounds of Ra from which the hull is built are copies of like elements' compounds, so a missing competing phase is likelier than usual.", "r²SCAN can choose the wrong magnetic order, or give one to a crystal that really has none."], "values": {"band_gap_eV": 2.68, "gap_type": "indirect", "valence_top_at": "X", "conduction_bottom_at": "M", "least_direct_gap_eV": 3.34, "least_direct_gap_at": "A", "band_gap_with_spin_orbit_eV": 2.67, "sizes_of_the_largest_moments_within_atomic_spheres_μB": {"Cu": 0.68}}, "structure": {"cell": {"a": 5.606, "c": 7.671}, "sites": [["Ra", "2a", 0, 0, 0], ["La", "2a", 0, 0, 0.4983], ["Cu", "2b", 0.5, 0, 0.276], ["B", "2b", 0.5, 0, 0.7629], ["O", "2b", 0.5, 0, 0.9435], ["O", "4c", 0.1527, 0.6527, 0.6761], ["O", "4c", 0.2525, 0.7525, 0.2919]], "relaxed_in": "r²SCAN", "starting_structure": "a guess, made by putting other elements into another crystal's structure, with its cell estimated from like compounds, by learned potentials and a fit to DFT's volumes"}, "ground_state": {"method": "r²SCAN", "program": "dft", "energy_above_hull_meV_per_atom": 0, "band_gap_eV": 0.5, "band_gap_with_spin_orbit_eV": 0.49, "magnetic_order": "antiferromagnetic"}, "notes_on_the_results": {"notes": ["The gap with spin–orbit coupling is HSE06's, less the 0.01 eV that the coupling takes from the gap in r²SCAN on this structure."]}, "run_times": {"this_property": ["HSE06 single point with band energies (18 atoms, 32 k-points, bands at 1 k-point, spin-polarised): 48 s on 32 vCPUs (Intel Xeon)."]}}